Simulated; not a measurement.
{"formula": "MgMoF6", "space_group": "R-3", "property": "infrared spectrum", "method": {"name": "r²SCAN+U (U = 2.7 eV on Mo), from the harmonic vibrations at Γ and the Born charges, with those charges from Berry phases, and with the electronic permittivity in HSE06", "program": "dft", "known_error": "In our tests of r²SCAN on 200 measured infrared and Raman lines of 41 crystals, half of the frequencies were within 1.6% and nine in ten within 7%, soft ones worst, but no intensity was compared with a measurement; none of those tests was on a magnet."}, "notes": ["In our tests HSE06's electronic permittivity was 5% below the measured one in MnO, and 7 to 25% below PBEsol+U's in four oxides.", "By symmetry, the optical modes are 3Ag + 3Eg, seen in Raman spectra alone; and 4Au + 4Eu, seen in infrared spectra alone.", "Only a few kinds of bond are examined in naming a mode's motion, so it may also stretch others.", "The lines are at their harmonic, transverse frequencies. Stability away from Γ wasn't calculated. Intensities are areas, averaged over directions and for a mole of the formula as it's written. A relative one has the largest as 100, and is null where symmetry forbids the line. Brackets give the direction of the field that is absorbed. Only the main shares of the kinetic energy are given.", "The remaining notes are on the crystal's structure and ground state.", "The gap in r²SCAN+U may be too narrow, but a U on Mo or W can also open a gap in a crystal that is really a metal.", "r²SCAN+U can choose the wrong magnetic order, or give one to a crystal that really has none."], "caution": "The crystal's structure or ground state is in some doubt; see the notes after the results.", "values": {"infrared_active_lines": 8, "strongest_line_cm-1": 541, "its_intensity_km_per_mol": 1207, "total_intensity_km_per_mol": 2805, "highest_polar_longitudinal_frequency_cm-1": 692, "lines": [{"frequency_cm-1": 107, "symmetry": "Eg", "relative_intensity": null, "raman_active": true, "kinetic_energy": "F 100%"}, {"frequency_cm-1": 156, "symmetry": "Eu (⊥ c)", "relative_intensity": 8, "raman_active": false, "kinetic_energy": "F 93%"}, {"frequency_cm-1": 189, "symmetry": "Ag", "relative_intensity": null, "raman_active": true, "kinetic_energy": "F 100%"}, {"frequency_cm-1": 217, "symmetry": "Au (∥ c)", "relative_intensity": 1, "raman_active": false, "kinetic_energy": "F 84%"}, {"frequency_cm-1": 234, "symmetry": "Eg", "relative_intensity": null, "raman_active": true, "kinetic_energy": "F 100%"}, {"frequency_cm-1": 236, "symmetry": "Au (∥ c)", "relative_intensity": 15, "raman_active": false, "kinetic_energy": "F 75%, Mg 16%"}, {"frequency_cm-1": 249, "symmetry": "Eu (⊥ c)", "relative_intensity": 16, "raman_active": false, "kinetic_energy": "F 58%, Mg 21%, Mo 21%"}, {"frequency_cm-1": 257, "symmetry": "Ag", "relative_intensity": null, "raman_active": true, "kinetic_energy": "F 100%"}, {"frequency_cm-1": 366, "symmetry": "Eg", "relative_intensity": null, "raman_active": true, "kinetic_energy": "F 100%", "motion": "stretches Mo–F"}, {"frequency_cm-1": 385, "symmetry": "Eu (⊥ c)", "relative_intensity": 26, "raman_active": false, "kinetic_energy": "Mg 66%, F 21%", "motion": "stretches Mg–F"}, {"frequency_cm-1": 396, "symmetry": "Au (∥ c)", "relative_intensity": 11, "raman_active": false, "kinetic_energy": "Mg 71%, F 17%", "motion": "stretches Mg–F"}, {"frequency_cm-1": 541, "symmetry": "Eu (⊥ c)", "relative_intensity": 100, "raman_active": false, "kinetic_energy": "F 80%, Mo 20%", "motion": "stretches Mo–F"}, {"frequency_cm-1": 553, "symmetry": "Au (∥ c)", "relative_intensity": 55, "raman_active": false, "kinetic_energy": "F 76%, Mo 24%", "motion": "stretches Mo–F"}, {"frequency_cm-1": 647, "symmetry": "Ag", "relative_intensity": null, "raman_active": true, "kinetic_energy": "F 100%", "motion": "stretches Mo–F"}]}, "structure": {"cell": {"a": 5.136, "c": 13.934}, "sites": [["Mg", "3a", 0, 0, 0], ["Mo", "3b", 0, 0, 0.5], ["F", "18f", 0.0039, 0.3882, 0.2507]], "relaxed_in": "r²SCAN+U (U = 2.7 eV on Mo)", "starting_structure": "a calculated one from the Materials Project"}, "ground_state": {"method": "r²SCAN+U", "program": "dft", "energy_above_hull_meV_per_atom": 0, "magnetic_order": "ferromagnetic", "kind_of_order_is_decided_in_this_method": false}, "notes_on_the_results": {"notes": ["The Born charges, as means over directions and each element's atoms, are 2.39 for Mg, 4.23 for Mo and −1.10 for F. A line's dipole needn't follow from the mean Born charges, since their principal values run from −2.07 to −0.60 for F.", "The remaining notes are on the crystal's structure and ground state.", "The magnetic order is undecided, since the lowest states are too close to rank with confidence."]}, "run_times": {"this_property": ["r²SCAN+U finite-difference Γ-point phonons with their ground state (8 atoms, 162 k-points, spin-polarised): 72 s on 16 vCPUs (AMD EPYC).", "r²SCAN+U single point with Berry-phase polarisation (8 atoms, 6×6×6 k-mesh, spin-polarised): 9 s on 4 vCPUs (AMD EPYC).", "r²SCAN+U single point with Berry-phase polarisation, 8 runs (8 atoms, 6×6×6 k-mesh, spin-polarised): 13 to 17 s each on 16 vCPUs (AMD EPYC), summing to 2.0 min.", "HSE06 single point (8 atoms, 50 k-points, spin-polarised): 31 s on 16 vCPUs (AMD EPYC).", "HSE06 DFPT permittivity and Born charges with their ground state (8 atoms, 50 k-points, further k-points of its own for the field's response, spin-polarised): 97 s on 16 vCPUs (AMD EPYC).", "Together these used 86 vCPU-minutes."]}}